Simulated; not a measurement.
{"series": "The ions of MoH2X2, in the gas", "what_changes": "the ligand X", "about": "These values are gathered from the members' own records, and the series may have further members that aren't given here. A pair of members is compared in the methods that have both. The methods disagree on it if two put it in opposite orders, each by more than any stated margin, and it's otherwise too close to tell if one is within that margin. Signs are counted likewise. A percentage is null where the mean size is within the margin. Agreement between methods doesn't show that they're right.", "quantities": [{"quantity": "the vertical ionisation energy, in eV", "methods_and_checks": ["Single points in PySCF, in a triple-zeta basis with diffuse functions (quadruple zeta for CCSD(T)), on ωB97X-D3(BJ) structures, with a shared spin–orbit shift and, unless the value is vertical, zero-point energy. A member may never have been made. The check that follows covers only the members that are marked as within it. On 24 measured vertical ionisation energies of transition metals' compounds (d⁰ and d¹⁰ halides and oxides, metallocenes and two carbonyls), ωB97M-V is off by a mean of 0.22 eV (2.3%), which passes the limit of 5% that was set beforehand, as do its trends."], "members": [{"member": "MoCp2H2 (X = Cp)", "ωB97M-V": 6.32, "PBE0-D3(BJ)": 6.27, "r²SCAN-D4": 6.29, "B2GP-PLYP-D3(BJ)": 6.38}, {"member": "Mo(EtCp)2H2 (X = EtCp, ethylcyclopentadienyl)", "ωB97M-V": 6.13, "PBE0-D3(BJ)": 6.07, "r²SCAN-D4": 6.08, "B2GP-PLYP-D3(BJ)": 6.19}, {"member": "Mo(iPrCp)2H2 (X = iPrCp, isopropylcyclopentadienyl)", "ωB97M-V": 6.09, "PBE0-D3(BJ)": 6.01, "r²SCAN-D4": 6.03, "B2GP-PLYP-D3(BJ)": 6.14}, {"member": "MoH2F2 (X = F)", "note": "The singlet of MoH2F2 lies too close to its triplet to be sure of its spin.", "ωB97M-V": 9.52, "PBE0-D3(BJ)": 9.53, "r²SCAN-D4": 9.34, "B2GP-PLYP-D3(BJ)": 9.44, "CCSD(T)": 9.44}, {"member": "MoH2Cl2 (X = Cl)", "ωB97M-V": 9.13, "PBE0-D3(BJ)": 9.05, "r²SCAN-D4": 8.89, "B2GP-PLYP-D3(BJ)": 8.9, "CCSD(T)": 8.95}], "agreement": {"margin": 0.05, "all methods": {"on_each_member's_sign": {"agree": 5, "disagree": 0}, "on_each_pair's_order": {"agree": 9, "disagree": 0, "too_close_to_tell": 1}}, "PBE0-D3(BJ) against ωB97M-V": {"on_each_member's_sign": {"agree": 5, "disagree": 0}, "on_each_pair's_order": {"agree": 9, "disagree": 0, "too_close_to_tell": 1}, "mean_difference": -0.052, "mean_absolute_difference_as_percent_of_the_mean_size": 0.8, "mean_absolute_difference_in_changes_between_members_as_percent_of_their_mean_size": 2.1}, "r²SCAN-D4 against ωB97M-V": {"on_each_member's_sign": {"agree": 5, "disagree": 0}, "on_each_pair's_order": {"agree": 9, "disagree": 0, "too_close_to_tell": 1}, "mean_difference": -0.112, "mean_absolute_difference_as_percent_of_the_mean_size": 1.5, "mean_absolute_difference_in_changes_between_members_as_percent_of_their_mean_size": 5.6}, "B2GP-PLYP-D3(BJ) against ωB97M-V": {"on_each_member's_sign": {"agree": 5, "disagree": 0}, "on_each_pair's_order": {"agree": 9, "disagree": 0, "too_close_to_tell": 1}, "mean_difference": -0.028, "mean_absolute_difference_as_percent_of_the_mean_size": 1.3, "mean_absolute_difference_in_changes_between_members_as_percent_of_their_mean_size": 7.3}, "CCSD(T) against ωB97M-V": {"on_each_member's_sign": {"agree": 2, "disagree": 0}, "on_each_pair's_order": {"agree": 1, "disagree": 0}, "mean_difference": -0.13, "mean_absolute_difference_as_percent_of_the_mean_size": 1.4, "mean_absolute_difference_in_changes_between_members_as_percent_of_their_mean_size": 25.6}}}, {"quantity": "the adiabatic ionisation energy, in eV", "methods_and_checks": ["Single points in PySCF, in a triple-zeta basis with diffuse functions (quadruple zeta for CCSD(T)), on ωB97X-D3(BJ) structures, with a shared spin–orbit shift and, unless the value is vertical, zero-point energy. A member may never have been made. Each ion has the lowest form that any start reached. Other isomers weren't searched for, and may lie lower. The check that follows covers only the members that are marked as within it. On 23 measured adiabatic ionisation energies of transition metals' compounds (small oxides, carbonyls, Cp compounds and three monofluorides), ωB97M-V is off by a mean of 0.22 eV (2.9%), which passes the limit of 5% that was set beforehand, as do its trends."], "members": [{"member": "MoCp2H2 (X = Cp)", "ωB97M-V": 6.15, "PBE0-D3(BJ)": 6.1, "r²SCAN-D4": 6.11, "B2GP-PLYP-D3(BJ)": 6.22}, {"member": "Mo(EtCp)2H2 (X = EtCp, ethylcyclopentadienyl)", "ωB97M-V": 5.95, "PBE0-D3(BJ)": 5.87, "r²SCAN-D4": 5.89, "B2GP-PLYP-D3(BJ)": 6.01}, {"member": "Mo(iPrCp)2H2 (X = iPrCp, isopropylcyclopentadienyl)", "ωB97M-V": 5.92, "PBE0-D3(BJ)": 5.85, "r²SCAN-D4": 5.86, "B2GP-PLYP-D3(BJ)": 5.98}, {"member": "MoH2F2 (X = F)", "note": "MoH2F2⁺ has 1 new H–H contact at a bonding distance (0.89 Å). So this value isn't comparable with an intact ion's. The singlet of MoH2F2 lies too close to its triplet to be sure of its spin.", "ωB97M-V": 8.88, "PBE0-D3(BJ)": 9.01, "r²SCAN-D4": 9.06, "B2GP-PLYP-D3(BJ)": 8.92, "CCSD(T)": 8.95}, {"member": "MoH2Cl2 (X = Cl)", "note": "MoH2Cl2⁺ has 1 new H–H contact at a bonding distance (0.79 Å). So this value isn't comparable with an intact ion's. The methods disagree on the spin of MoH2Cl2⁺: the doublet is lower in r²SCAN-D4, by up to 0.07 eV. The relaxed MoH2Cl2⁺ is taken as the quartet in every method.", "ωB97M-V": 8.72, "PBE0-D3(BJ)": 8.67, "r²SCAN-D4": 8.77, "B2GP-PLYP-D3(BJ)": 8.68, "CCSD(T)": 8.75}], "agreement": {"margin": 0.05, "all methods": {"on_each_member's_sign": {"agree": 5, "disagree": 0}, "on_each_pair's_order": {"agree": 9, "disagree": 0, "too_close_to_tell": 1}}, "PBE0-D3(BJ) against ωB97M-V": {"on_each_member's_sign": {"agree": 5, "disagree": 0}, "on_each_pair's_order": {"agree": 9, "disagree": 0, "too_close_to_tell": 1}, "mean_difference": -0.024, "mean_absolute_difference_as_percent_of_the_mean_size": 1.1, "mean_absolute_difference_in_changes_between_members_as_percent_of_their_mean_size": 5.1}, "r²SCAN-D4 against ωB97M-V": {"on_each_member's_sign": {"agree": 5, "disagree": 0}, "on_each_pair's_order": {"agree": 9, "disagree": 0, "too_close_to_tell": 1}, "mean_difference": 0.014, "mean_absolute_difference_as_percent_of_the_mean_size": 1.1, "mean_absolute_difference_in_changes_between_members_as_percent_of_their_mean_size": 6.8}, "B2GP-PLYP-D3(BJ) against ωB97M-V": {"on_each_member's_sign": {"agree": 5, "disagree": 0}, "on_each_pair's_order": {"agree": 9, "disagree": 0, "too_close_to_tell": 1}, "mean_difference": 0.038, "mean_absolute_difference_as_percent_of_the_mean_size": 0.8, "mean_absolute_difference_in_changes_between_members_as_percent_of_their_mean_size": 2.8}, "CCSD(T) against ωB97M-V": {"on_each_member's_sign": {"agree": 2, "disagree": 0}, "on_each_pair's_order": {"agree": 1, "disagree": 0}, "mean_difference": 0.05, "mean_absolute_difference_as_percent_of_the_mean_size": 0.6, "mean_absolute_difference_in_changes_between_members_as_percent_of_their_mean_size": 25.0}}}, {"quantity": "the adiabatic electron affinity, in eV", "methods_and_checks": ["Single points in PySCF, in a triple-zeta basis with diffuse functions (quadruple zeta for CCSD(T)), on ωB97X-D3(BJ) structures, with a shared spin–orbit shift and, unless the value is vertical, zero-point energy. A member may never have been made. Each ion has the lowest form that any start reached. Other isomers weren't searched for, and may lie lower. The check that follows covers only the members that are marked as within it. On 36 measured adiabatic electron affinities of transition metals' compounds (mostly oxides and carbonyls, with only two halides), ωB97M-V is off by a mean of 0.20 eV (9.8%), which passes the limit of 12% that was set beforehand, as do its trends."], "members": [{"member": "MoCp2H2 (X = Cp)", "note": "In ωB97M-V the anion lies above the neutral and a free electron, so it's at best metastable.", "ωB97M-V": -0.51, "PBE0-D3(BJ)": -0.57, "r²SCAN-D4": -0.41, "B2GP-PLYP-D3(BJ)": -0.7}, {"member": "Mo(EtCp)2H2 (X = EtCp, ethylcyclopentadienyl)", "note": "In ωB97M-V the anion lies above the neutral and a free electron, so it's at best metastable.", "ωB97M-V": -0.5, "PBE0-D3(BJ)": -0.57, "r²SCAN-D4": -0.4, "B2GP-PLYP-D3(BJ)": -0.72}, {"member": "Mo(iPrCp)2H2 (X = iPrCp, isopropylcyclopentadienyl)", "note": "In ωB97M-V the anion lies above the neutral and a free electron, so it's at best metastable.", "ωB97M-V": -0.41, "PBE0-D3(BJ)": -0.49, "r²SCAN-D4": -0.32, "B2GP-PLYP-D3(BJ)": -0.61}, {"member": "MoH2F2 (X = F)", "note": "The singlet of MoH2F2 lies too close to its triplet to be sure of its spin. The doublet of MoH2F2⁻ lies too close to its quartet to be sure of its spin.", "ωB97M-V": 1.41, "PBE0-D3(BJ)": 1.35, "r²SCAN-D4": 1.29, "B2GP-PLYP-D3(BJ)": 1.36, "CCSD(T)": 1.45}, {"member": "MoH2Cl2 (X = Cl)", "ωB97M-V": 2.47, "PBE0-D3(BJ)": 2.37, "r²SCAN-D4": 2.28, "B2GP-PLYP-D3(BJ)": 2.35, "CCSD(T)": 2.46}], "agreement": {"margin": 0.05, "all methods": {"on_each_member's_sign": {"agree": 5, "disagree": 0}, "on_each_pair's_order": {"agree": 9, "disagree": 0, "too_close_to_tell": 1}}, "PBE0-D3(BJ) against ωB97M-V": {"on_each_member's_sign": {"agree": 5, "disagree": 0}, "on_each_pair's_order": {"agree": 9, "disagree": 0, "too_close_to_tell": 1}, "mean_difference": -0.074, "mean_absolute_difference_as_percent_of_the_mean_size": 7.0, "mean_absolute_difference_in_changes_between_members_as_percent_of_their_mean_size": 1.3}, "r²SCAN-D4 against ωB97M-V": {"on_each_member's_sign": {"agree": 5, "disagree": 0}, "on_each_pair's_order": {"agree": 9, "disagree": 0, "too_close_to_tell": 1}, "mean_difference": -0.004, "mean_absolute_difference_as_percent_of_the_mean_size": 11.3, "mean_absolute_difference_in_changes_between_members_as_percent_of_their_mean_size": 10.2}, "B2GP-PLYP-D3(BJ) against ωB97M-V": {"on_each_member's_sign": {"agree": 5, "disagree": 0}, "on_each_pair's_order": {"agree": 9, "disagree": 0, "too_close_to_tell": 1}, "mean_difference": -0.156, "mean_absolute_difference_as_percent_of_the_mean_size": 14.7, "mean_absolute_difference_in_changes_between_members_as_percent_of_their_mean_size": 5.3}, "CCSD(T) against ωB97M-V": {"on_each_member's_sign": {"agree": 2, "disagree": 0}, "on_each_pair's_order": {"agree": 1, "disagree": 0}, "mean_difference": 0.015, "mean_absolute_difference_as_percent_of_the_mean_size": 1.3, "mean_absolute_difference_in_changes_between_members_as_percent_of_their_mean_size": 4.7}}}, {"quantity": "the peak of the total cross section for ionisation by electrons, in Å²", "methods_and_checks": ["The binary-encounter-Bethe (BEB) model, on PySCF's Hartree–Fock orbitals with its threshold moved to DFT's ionisation energy, or on G₀W₀'s levels from ωB97X-D3(BJ). Both have core potentials beyond Ne. On 1 measured peak cross section of a transition metal's compound, BEB on Hartree–Fock's levels is off by 0.30 Å² (2.0%), but that is too few to judge."], "members": [{"member": "MoCp2H2 (X = Cp)", "BEB on Hartree–Fock's levels": 28.5, "BEB on G₀W₀'s levels": 32.6}, {"member": "Mo(EtCp)2H2 (X = EtCp, ethylcyclopentadienyl)", "BEB on Hartree–Fock's levels": 38.9, "BEB on G₀W₀'s levels": 44.8}, {"member": "Mo(iPrCp)2H2 (X = iPrCp, isopropylcyclopentadienyl)", "BEB on Hartree–Fock's levels": 44.0, "BEB on G₀W₀'s levels": 50.7}, {"member": "MoH2F2 (X = F)", "note": "The singlet of MoH2F2 lies too close to its triplet to be sure of its spin.", "BEB on Hartree–Fock's levels": 6.8, "BEB on G₀W₀'s levels": 8.12}, {"member": "MoH2Cl2 (X = Cl)", "BEB on Hartree–Fock's levels": 11.1, "BEB on G₀W₀'s levels": 12.9}], "agreement": {"BEB on G₀W₀'s levels against BEB on Hartree–Fock's levels": {"on_each_member's_sign": {"agree": 5, "disagree": 0}, "on_each_pair's_order": {"agree": 10, "disagree": 0}, "mean_difference": 3.96, "mean_absolute_difference_as_percent_of_the_mean_size": 15.3, "mean_absolute_difference_in_changes_between_members_as_percent_of_their_mean_size": 14.5}}}, {"quantity": "the mean static electronic polarisability, in Å³", "methods_and_checks": ["ωB97M-V without its VV10 term, in PySCF, with all electrons in x2c-TZVPPall and diffuse functions. The polarisability is the electronic part alone, from the dipole in small static fields. The check that follows covers only the members that are marked as within it. On 16 measured polarisabilities (of hydrides, halides, three metallocenes and OsO4), ωB97M-V is off by a mean of 0.31 Å³ (3.6%), which passes the limit of 6% that was set beforehand, as do its trends."], "members": [{"member": "MoCp2H2 (X = Cp)", "ωB97M-V": 20.5}, {"member": "Mo(EtCp)2H2 (X = EtCp, ethylcyclopentadienyl)", "ωB97M-V": 27.9}, {"member": "Mo(iPrCp)2H2 (X = iPrCp, isopropylcyclopentadienyl)", "ωB97M-V": 31.5}, {"member": "MoH2F2 (X = F)", "note": "The singlet of MoH2F2 lies too close to its triplet to be sure of its spin.", "ωB97M-V": 6.22}, {"member": "MoH2Cl2 (X = Cl)", "ωB97M-V": 11.0}]}]}